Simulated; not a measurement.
{"formula": "YTe3", "space_group": "Cmcm", "property": "vacancy", "of": {"defect": "Te vacancy", "site": ["Te", "4c", 0, 0.9272, 0.25], "charge": 0}, "method": {"name": "r²SCAN+rVV10 supercell, relaxed in a fixed cell", "program": "dft", "known_error": "In 25 pure metals the vacancy's energy was 0.3 eV from the measured one on average and up to 1.1 eV off; no alloy or metallic compound was checked, and of magnetic compounds only two oxides, whose O vacancies were 0.3 and 0.9 eV too high."}, "notes": ["It is in a supercell of 48 atoms that repeats every 9.7 Å.", "Its cell was run without spin, so no moment was looked for.", "In the compound the chemical potential of Te is at most its element's, and wherever it is lower, the vacancy costs less by as much.", "An element's sites are numbered in the order in which the structure lists them.", "The values leave out spin–orbit coupling."], "structure": {"cell": {"a": 4.271, "b": 25.746, "c": 4.363}, "sites": [["Y", "4c", 0, 0.1702, 0.25], ["Te", "4c", 0, 0.2942, 0.25], ["Te", "4c", 0, 0.5726, 0.25], ["Te", "4c", 0, 0.9272, 0.25]], "relaxed_in": "r²SCAN+rVV10", "starting_structure": "a calculated one from the Materials Project"}, "values": {"formation_energy_with_its_atom_put_in_its_element_eV": 0.47, "the_same_with_no_atom_moved_eV": 0.74, "element_as": "trigonal Te (space group P3_121)", "change_of_net_moment_muB": null}, "ground_state": {"method": "r²SCAN+rVV10", "program": "dft", "energy_above_hull_meV_per_atom": 0, "magnetic_order": "none"}, "notes_on_the_results": {"notes": ["Of the sites that DFT relaxed, the cheapest is Te3.", "Relaxing moves the nearest atoms: 4 Te by 0.02 to 0.16 Å inwards; 2 Y by 0.11 Å outwards.", "A learned potential (PET-OMat) gave DFT its first guesses, and found no other low minimum by pushing the atoms around this vacancy. Also relaxed: Te2, 0.11 eV higher (its largest move is Te's 0.14 Å). A further site was relaxed only with that potential, which puts Te1 higher, though it can misrank them."]}, "run_times": {"this_property": ["The learned potential PET-OMat, relaxations of a supercell with a vacancy (47 atoms, 3 defect positions): 28 s on 16 vCPUs (AMD EPYC).", "r²SCAN+rVV10 relaxation in a fixed cell, 3 runs (12 k-points): from 43 s (47 atoms, 5 steps) to 59 s (47 atoms, 6 steps) on 16 vCPUs (AMD EPYC), summing to 2.5 min.", "r²SCAN+rVV10 single point, 5 runs: from 22 s (8 atoms, 576 k-points) to 2.6 min (47 atoms, 96 k-points) on 16 vCPUs (AMD EPYC), summing to 6.5 min.", "r²SCAN+rVV10 single point (8 atoms, 72 k-points): 14 s on 4 vCPUs (AMD EPYC).", "Together these used 2.6 vCPU-hours.", "Its runs, timed or not, include those on the perfect crystal, but not any shared ones behind its element's energy."]}}